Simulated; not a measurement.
{"formula": "CaLaFeO4", "space_group": "I4mm", "property": "Bader charges", "method": {"name": "r²SCAN+U (U = 2.5 eV on Fe), with Bader's analysis of the density", "program": "our DFT code", "known_error": "In our tests on over 100 crystals, our DFT code's and VASP's mean charges of an element differed by 0.01 e in the median, and by about 0.3 e at most, in perchlorates, where our DFT code's match a calculation with all the electrons."}, "notes": ["Sites are numbered by element in the order of the structure's list, and are given only where an element's atoms differ by 0.05 e or more.", "A Bader charge is not an oxidation state: in a salt it's usually smaller, and in an alloy it also counts how the atoms share the space.", "Our own script averages the atoms' charges, and gives any maximum of the density on a bond between two like atoms of a non-metal or metalloid to those atoms.", "The remaining notes are on the crystal's structure and ground state.", "In our tests on oxides, the gap in r²SCAN with a U missed measured ones by 0.5 eV on average, and was about as often too wide as too narrow.", "r²SCAN+U can choose the wrong magnetic order, or give one to a crystal that really has none."], "structure": {"cell": {"a": 3.84, "c": 12.389}, "sites": [["Ca", "2a", 0, 0, 0], ["La", "2a", 0, 0, 0.2845], ["Fe", "2a", 0, 0, 0.6307], ["O", "2a", 0, 0, 0.4708], ["O", "2a", 0, 0, 0.8172], ["O", "4b", 0, 0.5, 0.144]], "relaxed_in": "r²SCAN+U (U = 2.5 eV on Fe)", "starting_structure": "a calculated one from the Alexandria database"}, "values": {"mean_charges_e": {"Ca": 1.59, "La": 2.12, "Fe": 1.87, "O": -1.39}, "charges_of_unlike_sites_e": {"O1": -1.41, "O2": -1.43, "O3": -1.36}, "mean_basin_volumes_Å3": {"Ca": 12.2, "La": 18.0, "Fe": 7.1, "O": 13.5}}, "ground_state": {"method": "r²SCAN+U", "program": "our DFT code", "energy_above_hull_meV_per_atom": 61, "magnetic_order": "antiferromagnetic"}, "run_times": {"this_property": ["Our DFT code, r²SCAN+U single point with Bader charges (14 atoms, 200 k-points, spin-polarised): 21 s on 16 vCPUs (AMD EPYC)."]}}